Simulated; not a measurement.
{"formula": "PbO", "space_group": "Pbcm", "property": "point defect", "of": {"defect": "F on O's site"}, "method": {"name": "DD-RSH-CAM supercell at one k-point, with the atoms held where r²SCAN+rVV10 left them after a search in PBEsol, and corrected for its size", "program": "VASP 6.6.1, with our DFT code for the band gap and the permittivities, and pydefect 0.10.1 for the correction", "known_error": "Seventeen donors' levels were 0.19 eV from measured ones on average, but the six deeper than 0.1 eV were 0.4 off and the worst 1.7."}, "notes": ["Charges from +1 to −1 were calculated, in a supercell of 64 atoms whose images lie 11.1 Å apart. There, at one mean-value k-point, away from Γ, VASP relaxed ten defect structures with PBEsol, and then, with r²SCAN+rVV10, the best at each charge that the defect held. A relaxation stops, often at its first step in the second functional, once it is predicted to gain under 4 meV more in the first or 8 meV in the second, and that gain is counted. One that runs out of steps may have up to 50 meV left. The size correction (after Kumagai and Oba) uses a static permittivity of 9 to over 200 by axis.", "VASP then ran DD-RSH-CAM on four of the defect's structures and on the perfect cell, with the atoms held. Those are the states that were stable in r²SCAN or might become so, and the hybrid hasn't tested any other charge. The valence-band top is the perfect cell's highest level, moved by r²SCAN's step from its k-point to the true top, and the gap of 3.4 eV is DD-RSH-CAM's by our DFT code. These values leave out spin–orbit coupling, which narrows the ground state's gap by 0.12 eV. DD-RSH-CAM's share of exact exchange falls from 100% at short range to 16% at long range, which is the inverse of the crystal's electronic permittivity, and is half way between at 0.4 Å.", "Only the nearest neighbours are listed, so longer bonds may be left out.", "The remaining notes are on the crystal's structure and ground state.", "The gap in r²SCAN+rVV10 is typically 20 to 30% too narrow, by our tests.", "With spin–orbit coupling a gap in r²SCAN+rVV10 is usually too narrow, so it needn't be nearer the real one than the gap without."], "caution": "Some of these results are doubtful; see the notes after them.", "values": {"host_band_gap_eV": 3.38, "stable_charges": [1, -1], "further_charges_may_be_stable": true, "transition_levels": [{"charges": "+1/-1", "above_valence_band_eV": 3.36, "below_conduction_band_eV": 0.02}]}, "structure": {"cell": {"a": 5.93, "b": 5.509, "c": 4.706}, "sites": [["Pb", "4d", 0.2298, 0.0109, 0.25], ["O", "4d", 0.1329, 0.407, 0.25]], "relaxed_in": "r²SCAN+rVV10", "starting_structure": "a measured one from the Crystallography Open Database"}, "ground_state": {"method": "r²SCAN+rVV10", "program": "our DFT code", "energy_above_hull_meV_per_atom": 0, "magnetic_order": "none"}, "notes_on_the_results": {"notes": ["As the Fermi level rises through the gap, the defect's charge goes from +1 to −1. (+1/−1) lies 3.36 eV above the valence-band top and 0.02 eV below the conduction-band bottom. It takes more than one electron at once, but there the charge 0 lies 0.02 eV higher by a hydrogen-like estimate, so near that a negative U isn't shown.", "Counting from the valence-band top, the study from r²SCAN+rVV10's energies, in HSE06's gap of 3.0 eV, has (+1/−1) at 2.91 eV. That puts (+1/−1) 0.04 eV below HSE06's conduction-band bottom.", "At a charge of +1, it has 4 Pb at 2.33 to 2.61 Å, where O had 4 Pb at 2.23 to 2.46 Å. At a charge of −1, it has 4 Pb at 2.39 to 2.83 Å, where O had 4 Pb at 2.23 to 2.46 Å (of which 2 Pb are now 3.27 to 3.33 Å away), and lies 1.8 Å off the site.", "The level (+1/−1) lies so near the conduction-band bottom that the charge −1 may not be stable. In our tests on nine oxides of Zn, Cd or main-group metals, DD-RSH-CAM's gap was always wider than the measured one, by 0.7 eV on average. So this gap may be too wide, and levels may lie nearer one edge or both than is given."]}, "run_times": {"this_property": ["Our DFT code, r²SCAN DFPT permittivity and Born charges with their ground state (8 atoms, 96 k-points, further k-points of its own for the field's response): 9 s on 16 vCPUs (AMD EPYC).", "Our DFT code, RPA@r²SCAN dielectric matrix at one q-point with its ground state (8 atoms, 4 k-points, 641 empty bands, 150 eV screening cutoff): 7 s on 16 vCPUs (AMD EPYC).", "Our DFT code, DD-RSH-CAM single point (8 atoms, 64 k-points): 26 s on 16 vCPUs (AMD EPYC).", "Our DFT code, DD-RSH-CAM's screened stand-in single point with band energies (8 atoms, 64 k-points, bands at 5 k-points): 58 s on 16 vCPUs (AMD EPYC).", "Our DFT code, r²SCAN single point, 2 runs (8 atoms): 4 s (240 k-points) and 5 s (72 k-points) on 4 vCPUs (AMD EPYC 9R45).", "Our DFT code, r²SCAN single point with band energies, 5 runs (8 atoms): from 4 s (72 k-points, bands at 15 k-points) to 12 s (72 k-points, bands at 49 k-points) on 4 vCPUs, summing to 36 s.", "Our DFT code, HSE06 single point with band energies (8 atoms, 64 k-points, bands at 5 k-points): 53 s on 16 vCPUs (AMD EPYC).", "Our DFT code, r²SCAN DFPT Γ-point phonons, permittivity and Born charges with their ground state (8 atoms, 96 k-points, further k-points of its own for the field's response): 20 s on 16 vCPUs (AMD EPYC).", "Our DFT code, r²SCAN DFPT Γ-point phonons with their ground state (8 atoms, 384 k-points): 33 s on 16 vCPUs (AMD EPYC).", "pydefect, finite-size charge corrections, 16 runs: 2 to 4 s each on 4 vCPUs (AMD EPYC), summing to 48 s.", "Its runs, timed or not, include those on the perfect crystal, and the semilocal search for the defect's structures."]}}